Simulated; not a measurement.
{"formula": "YScTeO6", "space_group": "P-31c", "property": "band gap under pressure", "method": {"name": "r²SCAN, from cells of slightly less and more volume with the shape and atoms relaxed, at 0 K", "program": "dft", "known_error": "In our tests of r²SCAN on nine mostly stiff crystals without moments, the gap's dE/d ln V was on average 1.0 eV from the measured one and its dE/dP 7 meV per GPa, though a soft crystal's error per GPa can be many times that."}, "notes": ["The slopes leave out spin–orbit coupling, which can change them.", "The remaining notes are on the crystal's structure and ground state.", "The gap in r²SCAN is typically 20 to 30% too narrow, by our tests."], "values": {"gap_slope_with_pressure_meV_per_GPa": 28.3, "gap_slope_with_log_volume_eV": -4.08, "least_direct_gap_slope_with_log_volume_eV": -4.08, "hydrostatic_bulk_modulus_GPa": 144}, "structure": {"cell": {"a": 5.288, "c": 9.586}, "sites": [["Y", "2b", 0, 0, 0], ["Sc", "2c", "1/3", "2/3", 0.25], ["Te", "2d", "2/3", "1/3", 0.25], ["O", "12i", 0.0255, 0.3697, 0.6379]], "relaxed_in": "r²SCAN", "starting_structure": "a calculated one from the Alexandria database"}, "ground_state": {"method": "r²SCAN", "program": "dft", "energy_above_hull_meV_per_atom": 33, "band_gap_eV": 4.15, "band_gap_with_spin_orbit_eV": 4.15, "magnetic_order": "none"}, "notes_on_the_results": {"notes": ["With 2% less and more volume (steps of 0.02 in ln V), and the shape and atoms relaxed, the pressure changes by +3.00 and −2.77 GPa, which is a bulk modulus of 144 GPa. Each 1% of volume changes a by 0.21% and c by 0.58%.", "The r²SCAN gap changes by +81 meV when squeezed and by −82 meV when stretched, so dE/d ln V is −4.08 eV and dE/dP is 28.3 meV per GPa.", "The gap stays direct, so the least direct gap has nearly the same slope."]}, "run_times": {"this_property": ["r²SCAN relaxation in a fixed cell, 5 runs (18 atoms, 196 k-points): from 5 s (1 step) to 21 s (4 steps) on 16 vCPUs, summing to 55 s.", "r²SCAN single point with band energies, 3 runs (18 atoms, 48 k-points): from 6 s (bands at 30 k-points) to 9 s (bands at 32 k-points) on 4 vCPUs (AMD EPYC), summing to 22 s.", "Together these used 16 vCPU-minutes."]}}